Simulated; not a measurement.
{"formula": "Fe2NiB", "space_group": "I-4", "property": "magnetic moments under pressure", "method": {"name": "r²SCAN, from cells of slightly less and more volume with the shape and atoms relaxed, at 0 K", "program": "dft", "known_error": "In our tests of r²SCAN on three strongly magnetic metals, the net moment's fall with pressure was within 12% of the measured one in two of them, but three times too small in YFe₂, and in 29 crystals whose d ln m/d ln V was 1 or more, another meta-GGA found no magnetic order in half, and typically differed by a factor of two in the rest."}, "notes": ["The remaining notes are on the crystal's structure and ground state.", "r²SCAN puts the magnetic metals Cr, Fe and Co too low in energy beside many of their compounds, so one that has been made can seem unstable, most of all where that element is among its competing phases.", "r²SCAN can give a metal moments that are too large, or that the real one lacks, and can choose the wrong order."], "values": {"log_moment_slope_with_log_volume": 0.82, "hydrostatic_bulk_modulus_GPa": 215}, "structure": {"cell": {"a": 8.542, "c": 4.234}, "sites": [["Fe", "8g", 0.0393, 0.1345, 0.2333], ["Fe", "8g", 0.0796, 0.6157, -0.0033], ["Ni", "8g", 0.1687, 0.7198, 0.4965], ["B", "8g", 0.0524, 0.2065, 0.7363]], "relaxed_in": "r²SCAN", "starting_structure": "a calculated one from the Materials Project"}, "ground_state": {"method": "r²SCAN", "program": "dft", "energy_above_hull_meV_per_atom": 61, "magnetic_order": "ferromagnetic"}, "notes_on_the_results": {"notes": ["With 2% less and more volume (steps of 0.02 in ln V), and the shape and atoms relaxed, in the same magnetic order, the pressure changes by +4.48 and −4.11 GPa, which is a bulk modulus of 215 GPa. Each 1% of volume changes a by 0.32% and c by 0.36%.", "The integral of the spin density's size, which is 1.61 μB per atom, changes by −1.68% when squeezed and by +1.60% when stretched, so d ln m/d ln V is 0.82. The net moment changes by −0.089 and +0.083 μB per formula unit."]}, "run_times": {"this_property": ["r²SCAN relaxation in a fixed cell, 5 runs (16 atoms, 648 k-points, spin-polarised): from 48 s (2 steps) to 2.0 min (4 steps) on 16 vCPUs (AMD EPYC), summing to 6.7 min."]}}